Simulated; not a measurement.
{"formula": "BaW2O6(TeO3)", "space_group": "Pnma", "property": "effective masses", "method": {"name": "r²SCAN without spin–orbit coupling or phonons, as the bare bands' conductivity masses, averaged over each edge's carriers at 300 K", "program": "The DFT code and BoltzTraP2 26.3.1"}, "notes": ["A carrier's mass is the harmonic mean over directions.", "The distance to the next band is the least at one k-point, among the states within 0.1 eV of the edge.", "A density-of-states mass gives the effective density of states at 300 K, and can lie under the conductivity mass where a band isn't parabolic.", "Spin–orbit coupling on its heavy atoms can change the masses markedly.", "Coordinates of k are in the reciprocal axes of the conventional cell.", "The remaining notes are on the crystal's structure and ground state.", "In a wide-gap oxide of Ti, V, Nb, Ta, Mo or W, the gap in r²SCAN is typically 0 to 15% below the measured edge of absorption, by our tests.", "With spin–orbit coupling a gap in r²SCAN is usually too narrow, so it needn't be nearer the real one than the gap without."], "caution": "Some of these results are doubtful; see the notes after them.", "structure": {"cell": {"a": 14.033, "b": 5.594, "c": 9.883}, "sites": [["Ba", "4c", 0.1071, 0.25, 0.0579], ["W", "4c", 0.1721, 0.25, 0.4512], ["W", "4c", 0.4796, 0.25, 0.7702], ["Te", "4c", 0.3681, 0.25, 0.2007], ["O", "4c", 0.0694, 0.25, 0.5691], ["O", "4c", 0.2442, 0.25, 0.2749], ["O", "4c", 0.441, 0.25, 0.5984], ["O", "8d", 0.0825, 0.0016, 0.8078], ["O", "8d", 0.087, 0.002, 0.332], ["O", "8d", 0.2348, 0.0094, 0.5209]], "relaxed_in": "r²SCAN", "starting_structure": "a calculated one from the Materials Cloud three-dimensional crystals database, as copied in the data set Massive Atomic Diversity"}, "values": {"electron_mass_mₑ": 16, "electron_masses_by_direction_mₑ": {"along b": 7.4, "along a": 33, "along c": 39}, "electron_density_of_states_mass_mₑ": 12, "effective_density_of_conduction_states_at_300_K_per_cm3": 1e+21, "conduction_bottom_at": "Γ", "distance_to_the_next_conduction_band_eV": 0.0, "hole_mass_mₑ": 6.2, "hole_masses_by_direction_mₑ": {"along b": 4.2, "along a": 7.6, "along c": 8.8}, "hole_density_of_states_mass_mₑ": 7.3, "effective_density_of_valence_states_at_300_K_per_cm3": 5e+20, "valence_top_at": "near k = (0, 0.23, 0)", "distance_to_the_next_valence_band_eV": 0.0}, "ground_state": {"method": "r²SCAN", "program": "dft", "energy_above_hull_meV_per_atom": 0, "magnetic_order": "none"}, "notes_on_the_results": {"notes": ["The remaining notes are on the crystal's structure and ground state.", "The ground state's band edges weren't searched for again with spin–orbit coupling, so its gap with that may be too wide."], "on_the_method": {"known_error": "We have no test on bands as narrow as its electrons' and holes', whose masses depend strongly on the functional, and whose real carriers often hop as small polarons."}}, "run_times": {"this_property": ["r²SCAN single point with band energies, 5 runs (52 atoms, 16 k-points): from 21 s (bands at 22 k-points) to 3.4 min (bands at 320 k-points) on 16 vCPUs (AMD EPYC), summing to 11 min.", "BoltzTraP2, band interpolation and Boltzmann transport (52 atoms, 20 bands, 325 irreducible k-points): 5 s on 4 vCPUs (AMD EPYC).", "Together these used 2.9 vCPU-hours."]}}